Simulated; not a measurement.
{"formula": "Na3B5O8S", "space_group": "P2_1/c", "property": "orbital make-up of the electronic states", "method": {"name": "r²SCAN, with Löwdin's projections of the states", "program": "our DFT code", "known_error": "In our tests on 61 crystals, our DFT code and VASP agreed within 0.05 eV on a centre and 1 point on a share nine times in ten, but another choice of orbitals often changes a share by 10 to 60% of itself, and typically moves a centre by 0.1 eV, or by 0.3 for an early metal's d and 0.7 for a metal's p."}, "notes": ["Our DFT code projects the states on free atoms' orbitals, made orthogonal by Löwdin's method, and our own script averages over energy, so counts and shares are approximate.", "A shell's centre is the mean energy of the middle 80% of its filled states, over all its element's atoms, and its marks are the means around their 10% and 90% points. Its count includes its share of the bonds, so a formally empty shell has one too.", "What a shell has below the lowest energy that is counted, as in the 2s bands of N, O and F, is left out, so its count can be short.", "Energies are from the valence-band top, and states are counted down to −12 eV. A shell may have gaps between its marks, so its centre is a mean and needn't be a level. Weight in a distant band can pull a mark far out, and the centre too.", "The shares of the highest filled and the lowest empty state are means over any states that are degenerate with them. Those within 0.3 eV can differ, since a flatter band nearby can outweigh that state.", "The remaining notes are on the crystal's structure and ground state.", "The gap in r²SCAN is typically 20 to 30% too narrow, by our tests."], "caution": "Some of these results are doubtful; see the notes after them.", "structure": {"cell": {"a": 11.411, "b": 6.258, "c": 10.939, "beta": 93.94}, "sites": [["Na", "4e", 0.02, 0.2191, 0.3896], ["Na", "4e", 0.2134, 0.0778, 0.1458], ["Na", "4e", 0.4744, 0.1941, 0.1969], ["B", "4e", 0.1404, 0.6171, 0.3171], ["B", "4e", 0.2993, 0.5956, 0.1733], ["B", "4e", 0.3132, 0.1154, 0.8731], ["B", "4e", 0.3253, 0.0097, 0.4554], ["B", "4e", 0.38, 0.6575, 0.5226], ["O", "4e", 0.1868, 0.6808, 0.2104], ["O", "4e", 0.1906, 0.0473, 0.8856], ["O", "4e", 0.2788, 0.0454, 0.5642], ["O", "4e", 0.3212, 0.1507, 0.3605], ["O", "4e", 0.3636, 0.0239, 0.7678], ["O", "4e", 0.3694, 0.7107, 0.6419], ["O", "4e", 0.3799, 0.0528, 0.9905], ["O", "4e", 0.3812, 0.6838, 0.9344], ["S", "4e", 0.0105, 0.7462, 0.8657]], "relaxed_in": "r²SCAN", "starting_structure": "a measured one from the Crystallography Open Database"}, "values": {"filled_shells": {"B 2p": {"electrons_per_atom": 1.2, "centre_eV": -6.41, "lower_mark_eV": -9.5, "upper_mark_eV": -3.2}, "O 2p": {"electrons_per_atom": 4.9, "centre_eV": -4.52, "lower_mark_eV": -8.7, "upper_mark_eV": -2.0}, "S 3p": {"electrons_per_atom": 4.9, "centre_eV": -1.11, "lower_mark_eV": -3.6, "upper_mark_eV": -0.1}}, "shares_within_0.3_eV_of_the_valence_band_top_percent": {"S 3p": 93, "O 2p": 3, "B 2p": 2, "the rest": 3}, "shares_within_0.3_eV_of_the_conduction_band_bottom_percent": {"B 2p": 8, "O 2p": 3, "S 3p": 1, "the rest": 87}, "shares_of_the_highest_filled_state_percent": {"S 3p": 93, "O 2p": 3, "B 2p": 1, "the rest": 2}, "shares_of_the_lowest_empty_state_percent": {"B 2p": 6, "O 2p": 2, "S 3p": 1, "the rest": 92}}, "ground_state": {"method": "r²SCAN", "program": "our DFT code", "energy_above_hull_meV_per_atom": 3, "magnetic_order": "none"}, "notes_on_the_results": {"notes": ["The rest of the states lies in shells that aren't named, such as most elements' outer s, or in no orbital, as between the atoms. At the conduction-band bottom it is so large that the named shells are a poor description. Most metals' empty p shells aren't projected on, so their neighbours' counts and shares take in part of that weight."]}, "run_times": {"this_property": ["Our DFT code, r²SCAN single point with density of states (68 atoms, 36 k-points, 225-point k-mesh for the density of states): 5.5 min on 16 vCPUs (AMD EPYC)."]}}